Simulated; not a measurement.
{"what": "The passage of one Li atom through monolayer 1H-MoS₂ with one S vacancy in the upper face, at 6% biaxial tension.", "series": ["Metals through monolayer 1H-MoS₂ with one S vacancy in the upper face, at 6% biaxial tension (the metal changes)", "Li through monolayer 1H-MoS₂ with one S vacancy in the upper face, under biaxial tension (the strain changes)"], "method": "Plane-wave PAW DFT in our DFT code, with a smooth cutoff about 450 eV, Gaussian smearing of 0.01 eV, a dipole correction and a search for lower electronic states at each minimum and top. Structures, and every value that names no other method, are from r²SCAN+rVV10 on Γ alone, at its own lattice constant. The values of HSE06+rVV10, rev-vdW-DF2, RPBE are single points at those structures, and not their own minima or saddles. HSE06's rVV10 has our DFT code's own fitted damping. RPBE has no dispersion. Each value under energies includes the change that r²SCAN+rVV10 gave on a Γ-centred 3×3 k-mesh. The periodic cell is neutral, with one guest, and the sheet free-standing, with no substrate, metal film or field. Energies are static, with no zero-point or thermal terms, and with collinear spin and no spin–orbit coupling.", "search": "The learned potential PET-MAD-S 1.6 proposed the structures: it dropped the atom on up to ten spots of each face (or of one, where they're alike) and put it at 16 random places in the sheet, all within 2.5 Å of the defect's middle, and relaxed 12 ways through, of which 2 had their minima relaxed in DFT. The minima and tops given here were then relaxed in r²SCAN+rVV10, with every atom free and the cell fixed, the tops by a climbing elastic band. The atom was also dropped into the widest channel in r²SCAN+rVV10 itself. The path is the lowest over all those hops, which may be joined through copies by symmetry. Hops that looked far lower than the highest weren't climbed. No path was tried on which the atom stays behind in place of one of the sheet's, so a lower route may exist. The landings and the path were chosen on the coarser k-mesh. In choosing the deepest minimum, one more within 0.15 eV of the lowest was also compared on the finer one.", "lab_check": "The barriers are unchecked, as we found no measured one for a metal's passage through a known opening. Against related measurements, mostly on supported sheets or bulk crystals, r²SCAN+rVV10 missed two of our marks. Taking a top under the free atom's energy plus 0.3 eV as passable, it gave 4 of 5 reported outcomes (3 of them inferred with DFT's help), but not the only one that was blocked, Au at bilayer silica. For K on graphene it gave a binding 46% (0.46 eV) stronger, and a height just over 7% lower, than those on graphite, against marks of 25% and 7%. It met our marks on 6 bond lengths in graphene's holes (1.2% off on average; 4 are EXAFS fits of N-doped carbon powders) and on adatoms' sites and magnetism (5 of 6 right, but not Co's site).", "known_errors": "The search can miss a lower path or minimum. A second one, with other random starts and twice the effort, moved 5 of 58 random cases' barriers by over 0.1 eV: one down by 0.4 eV (53%), and four up by 8 to 14%. Another learned potential led DFT to a barrier over 0.1 eV lower in 2 of 27 (by 4 to 5%), and to such a deeper minimum in 1 of 28 (by 7% of its binding). Cells about twice as large moved 10 barriers by 0.05 eV on average (1.5% of their mean, but 45% of the smallest), and their binding energies by up to 7%, though the cases that depend most on the k-mesh weren't among them. In 4 cases VASP, on the same structures, differed by up to 0.02 eV in the barrier (at most 8%) and up to 0.13 eV in the binding energy (29% of that one).", "definitions": "A minimum counts if the guest has pulled none of the sheet's atoms from its place and lies within 3.3 Å of the defect's axis, or else only where no other was found. A landing is the lowest such one that an atom dropped from that side relaxed into, which can lie within the sheet, or at which the proposed paths stopped at over 2.1 Å from the middle on that side, if the way from there has the same top. A barrier is the path's top over that landing, so it leaves out the energy to get away again afterwards. The binding energy is the free atom's and the empty sheet's, less that of the deepest minimum that counts, which needn't lie on the path. A height is over the sheet's middle plane, as that lies about the atom. The solid metal is bcc Li.", "empty_sheet": {"cell": "Mo27S53", "unstrained_lattice_constant_A": 3.172, "faces_are_alike": false, "widest_straight_channel_radius_to_the_nuclei_A": 1.95, "cell_moment_muB": {"r²SCAN+rVV10": 2.0, "HSE06+rVV10": 2.0, "rev-vdW-DF2": 2.0, "RPBE": 2.0}, "highest_filled_and_lowest_empty_level_from_the_upper_vacuum_eV": {"r²SCAN+rVV10": [-5.76, -5.29], "HSE06+rVV10": [-6.08, -5.24]}, "about": "This is the lowest form that was found from starts near the plain cut. One whose atoms have hopped to other sites could be lower.", "largest_move_as_the_opening_relaxed_A": 0.72}, "free_atom_moment_muB": {"r²SCAN+rVV10": 1.0, "HSE06+rVV10": 1.0, "rev-vdW-DF2": 1.0, "RPBE": 1.0}, "energies": {"barrier_from_above_eV": {"r²SCAN+rVV10": 1.91, "HSE06+rVV10": 1.08, "rev-vdW-DF2": 2.21, "RPBE": 2.37}, "barrier_from_below_eV": {"r²SCAN+rVV10": 2.14, "HSE06+rVV10": 1.43, "rev-vdW-DF2": 2.31, "RPBE": 2.48}, "binding_energy_eV": {"r²SCAN+rVV10": 3.19, "HSE06+rVV10": 3.23, "rev-vdW-DF2": 3.08, "RPBE": 2.87}, "top_over_the_free_atom_eV": {"r²SCAN+rVV10": -1.06, "HSE06+rVV10": -1.8, "rev-vdW-DF2": -0.77, "RPBE": -0.39}, "deepest_minimum_over_the_solid_metal_eV": {"r²SCAN+rVV10": -1.57}, "top_over_the_solid_metal_eV": {"r²SCAN+rVV10": 0.57}, "deepest_minimum_over_an_adatom_on_the_perfect_sheet_eV": {"r²SCAN+rVV10": -0.39, "HSE06+rVV10": -0.24, "rev-vdW-DF2": -0.53, "RPBE": -0.63}, "top_over_an_adatom_on_the_perfect_sheet_eV": {"r²SCAN+rVV10": 1.75, "HSE06+rVV10": 1.19, "rev-vdW-DF2": 1.78, "RPBE": 1.85}}, "agreement": {"barrier_from_above": "The 4 functionals span 1.29 eV (68% of r²SCAN+rVV10's value), and agree on the sign.", "binding_energy": "The 4 functionals span 0.36 eV (11% of r²SCAN+rVV10's value), and agree on the sign.", "top_over_the_free_atom": "The 4 functionals span 1.41 eV (133% of r²SCAN+rVV10's value), and agree on the sign."}, "rates": {"about": "log₁₀ of the passages a second of an atom at the upper landing, by Arrhenius's law with an assumed, and not calculated, attempt frequency of 10¹³ per second. It leaves out getting away on the far side, and the atom's leaving by easier ways.", "at_100_C": {"r²SCAN+rVV10": -12.8, "HSE06+rVV10": -1.6, "rev-vdW-DF2": -16.8, "RPBE": -19.0, "spread_in_decades": 17.4}, "at_400_C": {"r²SCAN+rVV10": -1.3, "HSE06+rVV10": 4.9, "rev-vdW-DF2": -3.5, "RPBE": -4.7, "spread_in_decades": 9.7}}, "landing_from_above": {"height_A": 2.45, "nearest_neighbours_A": {"S": [2.45, 2.46], "Mo": [3.06, 3.07]}, "guest_hirshfeld_moment_muB": 0.0, "guest_bader_charge_e": 0.91, "largest_move_of_a_sheet_atom_A": 0.58, "cell_moment_muB": {"r²SCAN+rVV10": 1.0, "HSE06+rVV10": 1.0, "rev-vdW-DF2": 1.0, "RPBE": 1.0}, "highest_filled_and_lowest_empty_level_from_the_upper_vacuum_eV": {"r²SCAN+rVV10": [-5.44, -4.97], "HSE06+rVV10": [-5.78, -4.93]}}, "landing_from_below": {"height_A": -2.9, "nearest_neighbours_A": {"S": [2.42, 2.46, 2.47], "Mo": [2.88]}, "guest_hirshfeld_moment_muB": 0.01, "guest_bader_charge_e": 0.91, "largest_move_of_a_sheet_atom_A": 0.5, "cell_moment_muB": {"r²SCAN+rVV10": 1.0, "HSE06+rVV10": 1.0, "rev-vdW-DF2": 1.0, "RPBE": 1.0}, "highest_filled_and_lowest_empty_level_from_the_upper_vacuum_eV": {"r²SCAN+rVV10": [-5.82, -5.27], "HSE06+rVV10": [-6.15, -5.24]}}, "top_of_the_path": {"height_A": 0.0, "nearest_neighbours_A": {"S": [2.08, 2.36, 2.36], "Mo": [2.37, 2.65, 2.65]}, "guest_hirshfeld_moment_muB": 0.0, "guest_bader_charge_e": 0.84, "sheet_bonds_opened": ["Mo–S from 2.34 to 3.49 Å"], "sheet_bonds_made": ["Mo–S from 3.96 to 2.57 Å", "Mo–S from 3.90 to 2.57 Å"], "largest_move_of_a_sheet_atom_A": 1.25, "cell_moment_muB": {"r²SCAN+rVV10": 1.0, "HSE06+rVV10": 1.0, "rev-vdW-DF2": 1.0, "RPBE": 1.0}, "highest_filled_and_lowest_empty_level_from_the_upper_vacuum_eV": {"r²SCAN+rVV10": [-5.85, -5.38], "HSE06+rVV10": [-6.18, -5.34]}, "energy_of_bending_the_sheet_alone_eV": 1.48}, "path": {"about": "From above to below, in r²SCAN+rVV10, without the finer mesh. Energies count from the landing from above, and the images' include the smearing's entropy.", "steps": [{"minimum_eV": 0.0, "height_A": 2.45, "nearest_neighbours_A": {"S": [2.45, 2.46], "Mo": [3.06, 3.07]}}, {"hop": "climbed", "top_eV": 1.84, "images_height_A": [2.45, 1.78, 2.15, 1.36, 0.0, -1.52, -2.2, -2.79, -2.9], "images_eV": [0.0, 0.19, 0.58, 0.77, 1.84, 0.8, 0.58, 0.27, -0.23], "images_cell_moment_muB": [1.0, 1.0, 1.0, 1.0, 1.0, 1.0, 1.0, 1.0, 1.0]}, {"minimum_eV": -0.23, "height_A": -2.9, "nearest_neighbours_A": {"S": [2.42, 2.46, 2.47], "Mo": [2.88]}}], "crosses_this_far_from_the_axis_A": 2.0, "higher_paths_tops_eV": [2.13]}, "structures": {"about": "Cartesian positions in Å, from r²SCAN+rVV10, of the guest and of 24 of the sheet's atoms about its way.", "cell": [[15.132, 8.737, 0.0], [-15.132, 8.737, 0.0], [0.0, 0.0, 17.0]], "empty": ["Mo 3.39 -1.95 -0.01", "Mo 1.92 1.11 -0.10", "S 3.41 0.02 1.49", "S 3.48 -0.01 -1.54", "Mo -1.92 1.11 -0.10", "S 0.00 0.00 -0.84", "S -1.72 2.94 1.49", "S -1.73 3.02 -1.54", "Mo 0.00 3.91 -0.01", "S 1.72 2.94 1.49", "S 1.73 3.02 -1.54", "Mo -1.72 -4.91 0.00", "Mo -3.39 -1.95 -0.01", "S -1.69 -2.96 1.49", "S -1.75 -3.01 -1.54", "Mo 1.72 -4.91 0.00", "Mo 0.00 -2.22 -0.10", "S 1.69 -2.96 1.49", "S 1.75 -3.01 -1.54", "S -5.05 -2.92 1.49", "S -5.06 -2.92 -1.50", "Mo -5.11 0.97 -0.01", "S -3.41 0.02 1.48", "S -3.48 -0.01 -1.54"], "landing_from_above": ["Li -1.18 -0.71 2.44", "Mo 3.37 -1.94 0.00", "Mo 1.76 1.05 -0.08", "S 3.34 0.02 1.47", "S 3.41 -0.01 -1.53", "Mo -1.74 1.00 -0.05", "S 0.01 0.00 -1.41", "S -1.65 2.88 1.48", "S -1.69 2.93 -1.53", "Mo 0.01 3.88 -0.01", "S 1.68 2.91 1.48", "S 1.70 2.96 -1.54", "Mo -1.70 -4.88 0.01", "Mo -3.37 -1.95 -0.01", "S -1.69 -2.91 1.50", "S -1.72 -2.96 -1.53", "Mo 1.68 -4.85 0.00", "Mo -0.03 -2.03 -0.08", "S 1.65 -2.88 1.47", "S 1.71 -2.93 -1.53", "S -5.05 -2.92 1.49", "S -5.06 -2.92 -1.50", "Mo -5.06 0.97 0.02", "S -3.34 -0.01 1.50", "S -3.40 0.00 -1.52"], "landing_from_below": ["Li -0.01 -1.84 -2.89", "Mo 3.38 -1.94 0.00", "Mo 1.80 1.04 -0.07", "S 3.37 0.00 1.48", "S 3.42 -0.01 -1.54", "Mo -1.80 1.06 -0.08", "S 0.00 0.00 -1.33", "S -1.68 2.92 1.49", "S -1.70 2.98 -1.54", "Mo 0.00 3.89 0.00", "S 1.68 2.90 1.49", "S 1.70 2.97 -1.54", "Mo -1.69 -4.88 0.00", "Mo -3.39 -1.94 0.00", "S -1.69 -2.92 1.49", "S -1.73 -2.94 -1.52", "Mo 1.70 -4.88 0.00", "Mo 0.02 -2.08 -0.02", "S 1.71 -2.92 1.50", "S 1.73 -2.95 -1.53", "S -5.06 -2.91 1.50", "S -5.07 -2.92 -1.49", "Mo -5.07 0.97 -0.01", "S -3.37 0.02 1.48", "S -3.43 -0.01 -1.54"], "top_of_the_path": ["Li -1.50 -1.30 -0.02", "Mo 3.55 -1.98 -0.02", "Mo 2.00 1.26 -0.02", "S 3.46 -0.01 1.49", "S 3.46 -0.01 -1.53", "Mo -1.88 1.32 -0.02", "S 0.11 0.01 -0.02", "S -1.69 3.11 1.52", "S -1.69 3.11 -1.56", "Mo 0.02 4.00 -0.02", "S 1.74 3.09 1.52", "S 1.74 3.09 -1.55", "Mo -2.06 -5.00 -0.02", "Mo -3.73 -2.10 -0.02", "S -1.94 -3.07 1.49", "S -1.94 -3.07 -1.52", "Mo 2.09 -4.99 -0.02", "Mo 0.03 -3.47 -0.02", "S 1.90 -3.06 1.48", "S 1.90 -3.06 -1.52", "S -5.29 -3.01 1.52", "S -5.29 -3.01 -1.56", "Mo -5.06 0.96 -0.02", "S -3.41 -0.05 1.46", "S -3.41 -0.05 -1.50"]}, "run_times": ["relaxation with r²SCAN+rVV10 in our DFT code (3 atoms): 6 s on 8 vCPUs (AMD EPYC).", "starting structures, relaxed by the learned potential PET-MAD-S 1.6 (80 atoms): 43 s on 4 vCPUs (AMD EPYC).", "r²SCAN+rVV10 relaxations in our DFT code, with searches for lower electronic states, 23 runs (80 to 81 atoms): 176 to 2,482 s each on 16 vCPUs (AMD EPYC, AMD EPYC 9755, Intel Xeon).", "a search for resting places and paths, by the learned potential PET-MAD-S 1.6 (81 atoms): 927 s on 8 vCPUs (AMD EPYC).", "r²SCAN+rVV10 climbing elastic band in our DFT code, with a search for lower electronic states at its top, 3 runs (81 atoms): 1,894 to 5,761 s each on 16 vCPUs (AMD EPYC, Intel Xeon).", "single points in our DFT code, with searches for lower electronic states, by r²SCAN+rVV10, rev-vdW-DF2, RPBE, 6 runs (1 to 81 atoms): 48 to 2,495 s each on 16 vCPUs (AMD EPYC, AMD EPYC 9755).", "HSE06+rVV10 single point in our DFT code, started from r²SCAN+rVV10's, with searches for lower electronic states, 3 runs (81 atoms): 48 to 79 s each on one H100.", "single points in our DFT code, with searches for lower electronic states, by r²SCAN+rVV10 (80 atoms): 855 s on 16 vCPUs (Intel Xeon).", "HSE06+rVV10 single point in our DFT code, started from r²SCAN+rVV10's, with searches for lower electronic states, 2 runs (1 to 80 atoms): 12 to 38 s each on one H200.", "r²SCAN+rVV10 relaxation of the solid metal in our DFT code (1 atoms): 15 s on 8 vCPUs (AMD EPYC)."]}